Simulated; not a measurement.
{"formula": "CsKNi(CN)4", "space_group": "C2/c", "property": "phonon spectrum", "method": {"name": "harmonic phonons by finite displacements in r²SCAN", "program": "The DFT code for the forces and phonopy 4.13 for the interpolation, with our own scripts for the force constants and sums", "known_error": "In our tests of r²SCAN on insulators without moments, the highest optical frequency at Γ, without any longitudinal shift, was typically 1.3% from the measured one (91 crystals) and the entropy at 298 K 1.2% (62), with nine in ten within about 6 and 4%, but one soft polar mode was 30% too low."}, "notes": ["The force constants are from frozen waves at 6 distinct wavevectors, on a superlattice that is at least 14 Å across.", "The LO–TO splitting is from Born charges and ε∞ found by perturbation theory with r²SCAN.", "The sums over the modes are given whether or not the crystal survives to each temperature, and leave out anharmonicity and thermal expansion.", "An instability between the calculated wavevectors could be missed, as could a weak one to a uniform strain.", "The Debye temperature is that of a Debye spectrum with the same mean frequency, and can lie far from the usual one, which rests on the sound waves.", "The dispersion's lines are in the reciprocal axes of the conventional cell, and run from Γ up to the wave that doubles the primitive cell. A point with * is interpolated, which is least sure for the lowest branches, and can make a real mode imaginary. At ζ = 0 the longitudinal modes have their shift for that direction.", "Wavevectors q are in the reciprocal axes of the conventional cell. After ≡ comes the shortest equivalent one.", "The remaining notes are on the crystal's structure and ground state.", "The gap in r²SCAN is typically 20 to 30% too narrow, by our tests."], "caution": "Some of these results are doubtful; see the notes after them.", "values": {"has_imaginary_modes": null, "highest_frequency_cm-1": 2194, "optical_frequencies_at_gamma_cm-1": [44, 48, 49, 51, 56, 62, 64, 64, 71, 75, 77, 82, 84, 98, 106, 110, 113, 115, 117, 118, 122, 129, 133, 135, 144, 146, 147, 148, 148, 169, 176, 315, 319, 323, 327, 355, 356, 421, 423, 427, 427, 436, 437, 441, 443, 446, 447, 479, 482, 522, 523, 558, 559, 565, 566, 2152, 2152, 2161, 2162, 2172, 2172, 2193, 2194], "frequencies_at_zone_boundary_cm-1": {"q = (1, 0, 0) ≡ (0, 1, 0)": [19, 33, 38, 41, 44, 46, 54, 60, 69, 69, 70, 75, 77, 79, 82, 89, 90, 98, 98, 109, 112, 112, 120, 125, 133, 139, 139, 143, 144, 152, 153, 165, 168, 177, 315, 318, 323, 328, 354, 357, 421, 423, 427, 429, 436, 439, 441, 444, 447, 448, 479, 482, 522, 523, 558, 559, 565, 566, 2152, 2156, 2161, 2165, 2171, 2173, 2193, 2194], "q = (1/2, 1/2, 0)": [27, 35, 36, 42, 46, 52, 54, 55, 59, 64, 68, 74, 75, 76, 80, 86, 90, 98, 106, 108, 113, 119, 120, 125, 132, 136, 142, 145, 149, 152, 157, 160, 171, 175, 317, 317, 325, 325, 356, 356, 422, 422, 427, 427, 438, 438, 442, 442, 446, 447, 481, 481, 522, 523, 558, 558, 566, 566, 2153, 2154, 2162, 2163, 2172, 2172, 2194, 2194], "q = (1/2, 1/2, 1/2)": [31, 35, 38, 40, 46, 49, 52, 56, 60, 64, 70, 71, 76, 77, 83, 92, 92, 102, 109, 112, 115, 118, 122, 128, 129, 130, 136, 139, 145, 149, 155, 165, 165, 173, 316, 317, 321, 328, 356, 356, 421, 423, 427, 428, 437, 437, 442, 443, 446, 448, 479, 482, 522, 523, 558, 559, 566, 566, 2152, 2154, 2162, 2165, 2172, 2173, 2193, 2194], "q = (0, 0, 1/2)": [33, 33, 41, 41, 43, 43, 53, 53, 72, 72, 75, 75, 82, 82, 88, 88, 93, 93, 103, 103, 111, 111, 128, 128, 135, 135, 141, 141, 148, 148, 157, 157, 164, 164, 317, 317, 324, 324, 356, 356, 422, 422, 427, 427, 437, 437, 442, 442, 448, 448, 481, 481, 522, 522, 559, 559, 566, 566, 2153, 2153, 2164, 2164, 2172, 2172, 2194, 2194], "q = (1, 0, 1/2)": [33, 33, 35, 35, 46, 46, 51, 51, 63, 63, 66, 66, 76, 76, 85, 85, 104, 104, 107, 107, 112, 112, 126, 126, 131, 131, 139, 139, 145, 145, 159, 159, 176, 176, 317, 317, 324, 324, 356, 356, 422, 422, 427, 427, 437, 437, 442, 442, 447, 447, 481, 481, 523, 523, 558, 558, 566, 566, 2153, 2153, 2163, 2163, 2173, 2173, 2194, 2194]}, "dispersion_cm-1": {"(ζ, 0, 0)": {"ζ = 0": [0, 0, 0, 44, 48, 50, 51, 56, 62, 64, 64, 71, 75, 79, 83, 84, 98, 106, 110, 113, 115, 118, 122, 127, 133, 135, 140, 146, 147, 148, 149, 169, 176, 177, 315, 319, 323, 327, 355, 357, 421, 423, 427, 427, 436, 437, 441, 443, 447, 447, 479, 482, 522, 523, 558, 559, 566, 566, 2152, 2152, 2162, 2163, 2172, 2172, 2193, 2194], "ζ = 1/2*": [26, 30, 39, 45, 48, 50, 54, 57, 57, 64, 67, 68, 72, 79, 80, 90, 91, 102, 105, 107, 107, 119, 124, 128, 133, 138, 141, 142, 147, 150, 156, 165, 170, 177, 316, 317, 325, 325, 355, 357, 422, 422, 427, 428, 436, 438, 441, 443, 447, 447, 480, 481, 522, 523, 558, 559, 566, 566, 2152, 2154, 2162, 2163, 2171, 2172, 2193, 2194], "ζ = 1": [19, 33, 38, 41, 44, 46, 54, 60, 69, 69, 70, 75, 77, 79, 82, 89, 90, 98, 98, 109, 112, 112, 120, 125, 133, 139, 139, 143, 144, 152, 153, 165, 168, 177, 315, 318, 323, 328, 354, 357, 421, 423, 427, 429, 436, 439, 441, 444, 447, 448, 479, 482, 522, 523, 558, 559, 565, 566, 2152, 2156, 2161, 2165, 2171, 2173, 2193, 2194]}, "(0, ζ, 0)": {"ζ = 0": [0, 0, 0, 44, 48, 49, 53, 56, 64, 64, 69, 71, 77, 77, 82, 84, 98, 106, 110, 113, 115, 117, 118, 122, 129, 133, 135, 144, 146, 147, 148, 167, 169, 185, 315, 319, 323, 327, 355, 357, 421, 423, 427, 427, 437, 440, 441, 443, 446, 447, 479, 482, 522, 523, 558, 559, 565, 567, 2152, 2157, 2161, 2165, 2172, 2172, 2193, 2194], "ζ = 1/2*": [9, 23, 37, 42, 48, 49, 53, 58, 64, 64, 68, 73, 77, 79, 80, 84, 98, 100, 106, 108, 112, 118, 119, 120, 132, 133, 138, 142, 148, 150, 157, 160, 172, 179, 315, 318, 323, 327, 355, 356, 421, 423, 427, 428, 437, 440, 441, 443, 446, 447, 479, 482, 522, 523, 558, 559, 565, 567, 2152, 2156, 2161, 2165, 2171, 2172, 2193, 2194], "ζ = 1": [19, 33, 38, 41, 44, 46, 54, 60, 69, 69, 70, 75, 77, 79, 82, 89, 90, 98, 98, 109, 112, 112, 120, 125, 133, 139, 139, 143, 144, 152, 153, 165, 168, 177, 315, 318, 323, 328, 354, 357, 421, 423, 427, 429, 436, 439, 441, 444, 447, 448, 479, 482, 522, 523, 558, 559, 565, 566, 2152, 2156, 2161, 2165, 2171, 2173, 2193, 2194]}, "(0, 0, ζ)": {"ζ = 0": [0, 0, 0, 44, 48, 51, 52, 56, 62, 65, 65, 71, 75, 77, 84, 92, 98, 109, 110, 113, 115, 118, 119, 122, 133, 135, 135, 145, 146, 147, 149, 157, 169, 176, 315, 319, 323, 327, 355, 357, 421, 423, 427, 427, 436, 438, 441, 443, 447, 449, 479, 482, 522, 523, 558, 559, 566, 566, 2152, 2153, 2162, 2168, 2172, 2172, 2193, 2194], "ζ = 1/4*": [16, 27, 36, 39, 46, 52, 54, 57, 61, 62, 73, 73, 75, 80, 86, 87, 96, 100, 105, 109, 110, 116, 124, 131, 136, 136, 138, 141, 144, 144, 152, 154, 170, 173, 316, 318, 323, 327, 355, 357, 421, 423, 427, 427, 436, 438, 442, 443, 446, 448, 479, 482, 522, 523, 558, 559, 566, 566, 2153, 2153, 2162, 2166, 2172, 2172, 2194, 2194], "ζ = 1/2": [33, 33, 41, 41, 43, 43, 53, 53, 72, 72, 75, 75, 82, 82, 88, 88, 93, 93, 103, 103, 111, 111, 128, 128, 135, 135, 141, 141, 148, 148, 157, 157, 164, 164, 317, 317, 324, 324, 356, 356, 422, 422, 427, 427, 437, 437, 442, 442, 448, 448, 481, 481, 522, 522, 559, 559, 566, 566, 2153, 2153, 2164, 2164, 2172, 2172, 2194, 2194]}}, "density_of_states": {"bin_width_cm-1": 200, "percent_of_modes": [52, 9, 27, 0, 0, 0, 0, 0, 0, 0, 12]}, "mean_frequency_cm-1": 474, "mean_frequency_by_element_cm-1": {"Cs": 49, "K": 109, "Ni": 256, "C": 704, "N": 496}, "debye_temperature_of_the_mean_frequency_K": 909, "widest_gap_cm-1": 1585, "branch_groups": [{"branches": 34, "range_cm-1": [0, 185], "kinetic_energy_percent": {"N": 42, "Cs": 18, "K": 18, "C": 12, "Ni": 11}}, {"branches": 4, "range_cm-1": [315, 328], "kinetic_energy_percent": {"C": 74, "N": 25}}, {"branches": 2, "range_cm-1": [354, 357], "kinetic_energy_percent": {"C": 76, "N": 24}}, {"branches": 4, "range_cm-1": [421, 429], "kinetic_energy_percent": {"C": 64, "N": 36}}, {"branches": 6, "range_cm-1": [436, 449], "kinetic_energy_percent": {"C": 54, "N": 38}}, {"branches": 2, "range_cm-1": [479, 483], "kinetic_energy_percent": {"C": 71, "Ni": 19}}, {"branches": 2, "range_cm-1": [522, 523], "kinetic_energy_percent": {"C": 91}}, {"branches": 4, "range_cm-1": [558, 567], "kinetic_energy_percent": {"C": 47, "Ni": 39, "N": 14}}, {"branches": 6, "range_cm-1": [2152, 2173], "kinetic_energy_percent": {"C": 56, "N": 44}}, {"branches": 2, "range_cm-1": [2193, 2194], "kinetic_energy_percent": {"C": 57, "N": 43}}], "zero_point_energy_meV_per_atom": 88.2, "vibrational_free_energy_meV_per_atom": {"50 K": 87, "100 K": 83, "200 K": 66, "298 K": 41, "600 K": -72, "1000 K": -272}, "vibrational_entropy_J_per_K_mol_atoms": {"50 K": 4.9, "100 K": 11.4, "200 K": 21.0, "298 K": 28.1, "600 K": 42.3, "1000 K": 53.7}, "isochoric_heat_capacity_J_per_K_mol_atoms": {"50 K": 7.1, "100 K": 11.5, "200 K": 16.5, "298 K": 18.9, "600 K": 21.5, "1000 K": 23.0}, "isochoric_specific_heat_at_298_K_J_per_g_K": 0.62, "mean_on_site_force_constant_N_per_m": {"Cs": 22, "K": 31, "Ni": 403, "C": 718, "N": 611}, "rms_displacement_along_one_axis_at_298_K_Å": null, "rms_displacement_along_one_axis_at_0_K_Å": null, "rms_displacement_by_axis_at_298_K_Å": null}, "structure": {"cell": {"a": 10.089, "b": 13.838, "c": 7.355, "beta": 123.52}, "sites": [["Cs", "4e", 0, 0.126, 0.25], ["K", "4e", 0, 0.4879, 0.25], ["Ni", "4c", 0.25, 0.25, 0], ["C", "8f", 0.1609, 0.305, 0.7302], ["C", "8f", 0.2299, 0.1318, 0.8731], ["N", "8f", 0.1067, 0.3393, 0.5584], ["N", "8f", 0.2213, 0.0583, 0.7898]], "relaxed_in": "r²SCAN", "starting_structure": "a calculated one from the Open Quantum Materials Database"}, "ground_state": {"method": "r²SCAN", "program": "dft", "energy_above_hull_meV_per_atom": 63, "magnetic_order": "none"}, "notes_on_the_results": {"notes": ["The optical frequencies at Γ are without the shift of the longitudinal modes, which takes none above the highest.", "The zone's boundary is listed only where a wave doubles the cell. The softest mode there has 39% of its kinetic energy on Cs, 30% on N, 20% on K and 11% on C, and moves the atoms mostly along a. N moves furthest.", "A mode at Γ or on the zone's boundary is too soft, beside the calculation's noise, to be sure of its frequency or that it's real, so the displacements are unsettled and may be far off, and the sums at 50 to 200 K are less sure than the rest.", "The remaining notes are on the crystal's structure and ground state.", "The crystal's relaxation began in space group P-1 with 22 atoms in the primitive cell, and ended within 0.03 Å of the higher symmetry of space group C2/c."]}, "run_times": {"this_property": ["r²SCAN single point (22 atoms, 48 k-points): 28 s on 4 vCPUs (AMD EPYC).", "r²SCAN single point, 160 runs: from 9 s (22 atoms, 48 k-points) to 37 s (44 atoms, 24 k-points) on 16 vCPUs, summing to 58 min.", "r²SCAN DFPT permittivity and Born charges with their ground state (22 atoms, 3×3×3 k-mesh, further k-points of its own for the field's response): 21 s on 16 vCPUs (AMD EPYC).", "phonopy, phonon spectrum and thermal properties from given force constants (22 atoms): 5 s on 4 vCPUs (AMD EPYC).", "phonopy, phonon density of states from given force constants (22 atoms): 3 s on 4 vCPUs (AMD EPYC).", "phonopy, phonon dispersion from given force constants (22 atoms): 2 s on 4 vCPUs (AMD EPYC).", "Together these used 16 vCPU-hours."]}}